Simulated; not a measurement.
{"formula": "HgAlF5", "space_group": "Immm", "property": "Bader charges", "method": {"name": "r²SCAN, with Bader's analysis of the density", "program": "our DFT code", "known_error": "In our tests on over 100 crystals, our DFT code's and VASP's mean charges of an element differed by 0.01 e in the median, and by about 0.3 e at most, in perchlorates, where our DFT code's match a calculation with all the electrons."}, "notes": ["Sites are numbered by element in the order of the structure's list, and are given only where an element's atoms differ by 0.05 e or more.", "A Bader charge is not an oxidation state: in a salt it's usually smaller, and in an alloy it also counts how the atoms share the space.", "Our own script averages the atoms' charges, and gives any maximum of the density on a bond between two like atoms of a non-metal or metalloid to those atoms.", "The values leave out spin–orbit coupling.", "The remaining notes are on the crystal's structure and ground state.", "The gap of a halide in r²SCAN is typically 25 to 35% too narrow, by our tests.", "With spin–orbit coupling a gap in r²SCAN is usually too narrow, so it needn't be nearer the real one than the gap without."], "values": {"mean_charges_e": {"Hg": 1.43, "Al": 2.65, "F": -0.82}, "charges_of_unlike_sites_e": {"F1": -0.89, "F2": -0.8, "F3": -0.8}, "mean_basin_volumes_Å3": {"Hg": 18.2, "Al": 3.0, "F": 14.9}}, "structure": {"cell": {"a": 3.678, "b": 6.603, "c": 7.914}, "sites": [["Hg", "2a", 0, 0, 0], ["Al", "2c", 0.5, 0.5, 0], ["F", "2d", 0.5, 0, 0.5], ["F", "4h", 0, 0.2743, 0.5], ["F", "4i", 0, 0, 0.2751]], "relaxed_in": "r²SCAN", "starting_structure": "a calculated one, made by putting other elements into a structure from the Materials Project or the Crystallography Open Database and relaxing it with the learned potential PET-OMat"}, "ground_state": {"method": "r²SCAN", "program": "our DFT code", "energy_above_hull_meV_per_atom": 46, "magnetic_order": "none"}, "run_times": {"this_property": ["Our DFT code, r²SCAN single point with Bader charges (7 atoms, 432 k-points): 17 s on 4 vCPUs (Intel Xeon)."]}}